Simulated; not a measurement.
{"formula": "W2B", "space_group": "I4/mcm", "property": "relaxed structure and formation energy", "method": {"name": "r²SCAN", "program": "dft", "known_error": "On alloys and other crystals with few anions or none in our tests, it missed measured formation enthalpies by 0.05 eV per atom and volumes by 1.5% on average."}, "notes": ["A learned potential took the relaxation's first steps, and DFT finished it. No distortion of lower symmetry was looked for, except any that an order of spins or orbitals brings, so the crystal may be unstable against one.", "The values with spin–orbit coupling rest on a further run, with no atom moved. All the others leave it out.", "The hull is built from a list of measured and predicted phases of these elements, in the same method. Most of those were relaxed by a learned potential and then loosely by DFT, which in a few left the potential's cell as it was.", "In our tests the cohesive energies of 22 transition metals missed by 0.4 eV per atom on average, and a compound carries its elements' errors in proportion.", "The states at the Fermi level are averaged over about 0.1 eV.", "The formation energy is relative to bcc W and α-rhombohedral B."], "values": {"formation_energy_eV_per_atom": -0.266, "energy_above_hull_meV_per_atom": 0, "cohesive_energy_eV_per_atom": 7.64, "band_gap_eV": 0.0, "states_at_fermi_level_per_eV_per_atom": 0.54, "unenhanced_sommerfeld_coefficient_mJ_per_K2_per_mol_of_atoms": 1.27, "density_g_per_cm3": 17.09, "volume_Å3_per_atom": 12.26, "magnetic_order": "none", "formation_energy_with_spin_orbit_eV_per_atom": -0.259, "band_gap_with_spin_orbit_eV": 0.0, "states_at_fermi_level_with_spin_orbit_per_eV_per_atom": 0.53, "dimensions_of_bonding": 3, "is_polar": false, "nearest_neighbours_Å": {"B–B": 2.38, "W–B": 2.38}, "neighbours": {"W": "4 B at 2.38 Å and 11 W at 2.67 to 3.04 Å", "B": "2 B at 2.38 Å and 8 W at 2.38 Å"}, "lowest_mixture_of_other_formulas": [{"formula": "WB", "space_group": "I4_1/amd", "share_of_atoms": 0.667, "formation_energy_eV_per_atom": -0.379, "structure_is_from": "the Materials Project"}, {"formula": "W", "share_of_atoms": 0.333}], "energy_above_that_mixture_meV_per_atom": -13}, "measured": ["Measured at an unlisted temperature: a = 5.568 Å and c = 4.744 Å (Havinga et al., Journal of the Less Common Metals, 1972; COD 1511333). The relaxed volume is the same. In the measured cell, the relaxed fractional coordinates put every atom within 0.01 Å of its measured place.", "The measured hardness is 23.7 GPa, under a load of 0.49 N (quoted by Akopov, thesis, 2018).", "The measured superconducting critical temperature is 3.2 K (quoted by Xie et al., arXiv:1508.01234, 2015).", "Measured: Sommerfeld coefficient 1.73 mJ/(K²·mol of atoms).", "Measured: band gap 0 eV (a metal, no gap).", "Measured: density 17.13 g/cm³ (X-ray density).", "Measured: density 17.14 g/cm³ (γ, tetragonal).", "Measured: formation enthalpy -65.3 kJ/mol (tetragonal C16 CuAl2-type, 298 K).", "Measured: formation enthalpy -0.226 eV/atom (tetragonal C16 CuAl2-type, 298 K).", "Measured: volume 12.26 Å³/atom (diffraction)."], "structure": {"cell": {"a": 5.561, "c": 4.758}, "sites": [["W", "8h", 0.1699, 0.6699, 0], ["B", "4a", 0, 0, 0.25]], "relaxed_in": "r²SCAN", "before_relaxation": {"source": "a measured one from the Crystallography Open Database", "space_group": "I4/mcm", "cell": {"a": 5.568, "c": 4.744}, "sites": [["W", "8h", 0.1692, 0.6692, 0], ["B", "4a", 0, 0, 0.25]]}}, "notes_on_the_results": {"notes": ["Another structure of this formula, one built by analogy in space group Fddd, lies 11 meV per atom above the crystal.", "The relaxed crystal is itself among the listed phases, one from the Materials Project, and the Materials Project or the COD lists a sample in its space group.", "No lower state came from starting with parallel spins."]}, "run_times": {"relaxation_and_ground_state": ["r²SCAN single point, 5 runs (6 atoms): from 3 s (8×8×8 k-mesh, light settings) to 14 s (8×8×8 k-mesh, spin-polarised, light settings) on 4 vCPUs, summing to 42 s.", "r²SCAN relaxation (6 atoms, 8×8×8 k-mesh, 7 steps): 14 s on 4 vCPUs (AMD EPYC).", "r²SCAN relaxation (6 atoms, 11×11×11 k-mesh, 6 steps): 14 s on 16 vCPUs (Intel Xeon).", "r²SCAN single point with band energies (6 atoms, 576 k-points, bands at 248 k-points): 15 s on 4 vCPUs (Intel Xeon).", "r²SCAN single point with density of states (6 atoms, 256 k-points, 2,048-point k-mesh for the density of states): 16 s on 4 vCPUs (Intel Xeon).", "r²SCAN+SOC single point with density of states (6 atoms, 256 k-points, 2,048-point k-mesh for the density of states): 12 s on 16 vCPUs (AMD EPYC).", "Together these used 13 vCPU-minutes."]}}